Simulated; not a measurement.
{"formula": "Sr4BiI5", "space_group": "C2/m", "property": "point defect", "of": {"defect": "O on Bi's site"}, "method": {"name": "HSE06 supercell at one k-point, with the atoms held where r²SCAN+rVV10 left them after a search in PBEsol, and corrected for its size", "program": "VASP 6.6.1, with our DFT code for the band gap and the permittivities, and pydefect 0.10.1 for the correction"}, "notes": ["Charges from +1 to −1 were calculated, in a supercell of 50 atoms whose images lie 12.5 Å apart. There, at one mean-value k-point, away from Γ, VASP relaxed twelve defect structures with PBEsol, and then, with r²SCAN+rVV10, the best at each charge that the defect held. A relaxation stops, often at its first step in the second functional, once it is predicted to gain under 4 meV more in the first or 8 meV in the second, and that gain is counted. One that runs out of steps may have up to 50 meV left. The size correction (after Kumagai and Oba) uses a static permittivity of 6.2 to 8.0 by axis.", "Only the nearest neighbours are listed, so longer bonds may be left out.", "The remaining notes are on the crystal's structure and ground state.", "Without spin–orbit coupling, the gap in r²SCAN+rVV10 of a compound of Pb, Bi or Po can be far wider than the real one, as it is in PbTe and Bi₂Te₃.", "With spin–orbit coupling a gap in r²SCAN+rVV10 is usually too narrow, so it needn't be nearer the real one than the gap without."], "structure": {"cell": {"a": 20.584, "b": 4.78, "c": 9.294, "beta": 106.03}, "sites": [["Sr", "4i", 0.1651, 0, 0.1063], ["Sr", "4i", 0.4955, 0, 0.7559], ["Bi", "2a", 0, 0, 0], ["I", "2c", 0, 0, 0.5], ["I", "4i", 0.3322, 0, 0.1509], ["I", "4i", 0.3278, 0, 0.6485]], "relaxed_in": "r²SCAN+rVV10", "starting_structure": "a calculated one from the Open Quantum Materials Database"}, "values": {"host_band_gap_eV": 1.99, "stable_charges": [1, 0, -1], "transition_levels": [{"charges": "+1/0", "above_valence_band_eV": 0.88, "below_conduction_band_eV": 1.1}, {"charges": "0/-1", "above_valence_band_eV": 1.81, "below_conduction_band_eV": 0.17}]}, "ground_state": {"method": "r²SCAN+rVV10", "program": "our DFT code", "energy_above_hull_meV_per_atom": 7, "magnetic_order": "none"}, "repeats": [{"of": "the study of a defect in HSE06", "report": ["Our DFT code repeated one HSE06 run for each charge that counts, on the structure that was picked from VASP's runs, with its own PAW files. Counting from the valence-band top, it has (+1/0) at 0.91 eV (0.88 eV); (0/−1) at 1.83 eV (1.81 eV). VASP's values are in brackets. The gap, the step from the supercell's k-point to the true valence-band top and the permittivity weren't repeated. Our DFT code's orbitals weren't examined, so VASP's runs decide which states count."], "run_times": {"this_calculation": ["Our DFT code, HSE06 single point, 4 runs (50 atoms, 1 k-point): from 2.7 min (charged cell) to 5.8 min (spin-polarised) on 16 vCPUs (Intel Xeon), summing to 16 min.", "pydefect, finite-size charge corrections, 2 runs: 2 s each on 4 vCPUs (Intel Xeon).", "Our DFT code, r²SCAN+rVV10 single point with band energies (10 atoms, 48 k-points, bands at 26 k-points): 10 s on 16 vCPUs (Intel Xeon).", "Together these used 4.2 vCPU-hours."]}}], "notes_on_the_results": {"notes": ["VASP then ran HSE06 on three of the defect's structures and on the perfect cell, with the atoms held. Those are the states that were stable in r²SCAN or might become so, and the hybrid hasn't tested any other charge. The valence-band top is the perfect cell's highest level, moved by r²SCAN's step from its k-point to the true top, and the gap of 2.0 eV is HSE06's by our DFT code. These values leave out spin–orbit coupling, which narrows the ground state's gap by 0.28 eV.", "As the Fermi level rises through the gap, the defect's charge goes from +1 to 0, then −1. (+1/0) lies 0.88 eV above the valence-band top and 1.10 eV below the conduction-band bottom. (0/−1) lies 1.81 eV above the valence-band top and 0.17 eV below the conduction-band bottom.", "Counting from the valence-band top, the study from r²SCAN+rVV10's energies, in the same gap, has (+1/0) at 0.77 eV; (0/−1) at 1.89 eV.", "At a charge of +1, it has 3 Sr at 2.32 Å, where Bi had 6 Sr at 3.28 Å (of which 3 Sr are now 4.42 to 4.58 Å away), and lies 1.3 Å off the site. At a charge of 0, with one unpaired electron and 76% of the atoms' spin on four Sr and one O, it has 4 Sr at 2.41 Å, where Bi had 6 Sr at 3.28 Å (of which 2 Sr are now 4.52 to 4.57 Å away), and lies 1.2 Å off the site, and 2 Sr atoms have moved 1.2 Å towards the defect's site. At a charge of −1, it has 4 Sr at 2.38 Å, where Bi had 6 Sr at 3.28 Å (of which 2 Sr are now 4.55 to 4.59 Å away), and lies 1.4 Å off the site, and 2 Sr atoms have moved 1.3 Å towards the defect's site."], "on_the_method": {"known_error": "Twenty donors' levels were 0.13 eV from measured ones on average, but the eight deeper than 0.1 eV were 0.3 off and the worst 1.2."}}, "run_times": {"this_property": ["Our DFT code, r²SCAN single point, 2 runs (10 atoms): 7 s (24 k-points) and 32 s (96 k-points) on 4 vCPUs.", "Our DFT code, r²SCAN single point with band energies (10 atoms, 24 k-points, bands at 74 k-points): 14 s on 16 vCPUs (Intel Xeon).", "Our DFT code, r²SCAN single point with band energies, 2 runs (10 atoms): 13 s (48 k-points, bands at 4 k-points) and 30 s (24 k-points, bands at 37 k-points) on 4 vCPUs (Intel Xeon).", "Our DFT code, HSE06 single point with band energies (10 atoms, 30 k-points, bands at 2 k-points): 2.5 min on 16 vCPUs (Intel Xeon).", "Our DFT code, r²SCAN DFPT Γ-point phonons, permittivity and Born charges with their ground state (10 atoms, 36 k-points, further k-points of its own for the field's response): 2.2 min on 16 vCPUs (Intel Xeon).", "pydefect, finite-size charge corrections, 12 runs: 2 s each on 4 vCPUs, summing to 24 s.", "Its runs, timed or not, include those on the perfect crystal, and the semilocal search for the defect's structures."]}}